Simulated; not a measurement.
{"formula": "Ga4SnO7", "space_group": "Pmn2_1", "property": "point defect", "of": {"defect": "O vacancy", "site": ["O", "4b", 0.1425, 0.1784, 0.651]}, "method": {"name": "r²SCAN supercell at one k-point, searched from several starting structures in PBEsol, corrected for its size, and set against HSE06's band edges", "program": "VASP 6.6.1, with our DFT code for the band edges and the permittivity, and pydefect 0.10.1 for the correction", "known_error": "Seven anion vacancies' levels were 0.6 eV from measured ones on average; formation energies were 0.5 eV off for Schottky and Frenkel pairs, nearly all in halides, and a like calculation of neutral oxygen vacancies was 0.8 eV off."}, "notes": ["The remaining notes are on the crystal's structure and ground state.", "The gap in r²SCAN is typically 20 to 30% too narrow, by our tests."], "caution": "Some of these results are doubtful; see the notes after them.", "structure": {"cell": {"a": 12.953, "b": 5.329, "c": 5.065}, "sites": [["Ga", "4b", 0.1195, 0.1704, 0], ["Ga", "4b", 0.2441, 0.681, 0.0185], ["Sn", "2a", 0, 0.6689, 0.3467], ["O", "2a", 0, 0.329, 0.1061], ["O", "4b", 0.1188, 0.8344, 0.0965], ["O", "4b", 0.1425, 0.1784, 0.651], ["O", "4b", 0.2253, 0.3591, 0.1608]], "relaxed_in": "r²SCAN", "starting_structure": "a calculated one from the Alexandria database"}, "values": {"host_band_gap_eV": 3.9, "stable_charges": [2, 0], "further_charges_may_be_stable": true, "transition_levels": [{"charges": "+2/0", "above_valence_band_eV": 1.56, "below_conduction_band_eV": 2.34}], "formation_energy_with_fermi_level_at_valence_band_top_eV": {"+2": -2.67, "0": 0.45}, "formation_energy_with_fermi_level_in_mid_gap_eV": 0.45, "growth_for_these_energies": {"favours_the_defect": "most", "chemical_potentials_from_elements_at_0_K_eV": {"O": -2.8}, "in_equilibrium_with": ["the phases into which the crystal would decompose, in its place", "elemental Sn", "solid SnO₂ from the Materials Project"]}}, "ground_state": {"method": "r²SCAN", "program": "our DFT code", "energy_above_hull_meV_per_atom": 95, "magnetic_order": "none"}, "notes_on_the_results": {"notes": ["Charges from +2 to 0 were calculated, in a supercell of 96 atoms whose images lie 10.7 Å apart. There, at one mean-value k-point, away from Γ, VASP relaxed ten defect structures with PBEsol, and then, with r²SCAN, the best at each charge that the defect held. A relaxation stops, often at its first step in the second functional, once it is predicted to gain under 4 meV more in the first or 8 meV in the second, and that gain is counted. One that runs out of steps may have up to 50 meV left. The size correction (after Kumagai and Oba) uses a static permittivity of 6.7 to 10.3 by axis. Of three sites it is on the one that is lowest at a charge of +2, by 0.55 and 2.29 eV in PBEsol. Its other charges were started only there, and on another site its levels may differ. Of the four sites that O has, only three were calculated.", "Aligned by the mean electrostatic potential, HSE06's valence-band top lies 0.45 eV below r²SCAN's, and its conduction-band bottom 0.35 eV above r²SCAN's, whose gap is 3.09 eV with the supercell's settings. These values leave out spin–orbit coupling, which hardly changes the ground state's gap. Unless it is said below, a deep level stays put while those edges move, so its depth changes by that edge's shift.", "The level (+2/0) takes more than one electron at once (negative U), and there the charge +1 lies 0.43 eV higher with its electron self-trapped (and its self-interaction taken out).", "At a charge of +2, one Ga atom nearby moves 1.5 Å away from the site, and then has 4 O at 1.81 to 1.92 Å, while one other Ga atom moves 0.9 Å away from the site. At a charge of 0, its 2 nearest Ga (at first 1.79 Å away) move about 0.3 Å inwards.", "These energies put the crystal 95 meV per atom above its competing phases of other formulas, so it is taken as level with them, which narrows the chemical potentials' range or fixes them.", "The following capture's numbers are only for information, and aren't settled, since one of its two states is never stable. At a charge of +1 the defect can capture a hole from the valence-band top, which frees 1.99 eV. The atoms then move, by 11.0 amu^½ Å in mass-weighted distance, and give 1.94 eV to phonons, so the emission peaks at 0.05 eV. Of that relaxation, 0.33 eV is the correction for the cell's size, mostly for the ions' polarisation beyond it. The motion and its forces are only those within the cell. By the forces that set off that motion, the phonons' mean energy is 33 meV, and so the Huang–Rhys factor is 58. That makes the band 0.60 eV wide at half its height in the cold, and 0.79 eV at 300 K. The two states' parabolas cross 0.00 eV up, which is the classical barrier to capture without light. Any error in HSE06's gap passes into these energies. This capture is at the level (+2/+1), 1.99 eV above the valence-band top and 1.91 eV below the conduction-band bottom. That isn't among the levels above, since the state at a charge of +1 misses being stable by 0.43 eV where it comes nearest. In that state the electron traps itself. 47% of its orbital is on one Ga, with 30% in all on three O nearby. The Ga's 4 bonds to O, of 1.82 to 1.97 Å, change by between −0.03 and +1.60 Å. The Ga moves 1.18 Å relative to those neighbours.", "No run was made at a negative charge, since the search stops where PBEsol shows no level of the defect's own for more electrons, so such a state isn't ruled out.", "With the Fermi level at the valence-band top, the formation energy is −0.68 eV at a charge of +1. By these runs that charge is never stable.", "O₂ is taken as no richer than at 1000 K and 1 bar, and all else is at 0 K. With the Fermi level less than 1.34 eV above the valence-band top its energy is below zero, so it would form until it had pushed the Fermi level back. No growth is in equilibrium with so unstable a crystal. Its own atoms' chemical potentials are on average 0.10 eV higher than those that are used, and one element's may be many times that, which would shift the formation energies, but not the levels.", "Only the nearest neighbours are listed, so longer bonds may be left out. HSE06 often makes so wide a gap too narrow, by a few tenths of an eV or, in the widest, by over 2 eV, so levels may lie further from one edge or both than is given, and one just inside the true gap may be missed. The edges' error also passes into the formation energies of charged states, and of those with a shallow or localised carrier."]}, "run_times": {"this_property": ["Our DFT code, r²SCAN single point (24 atoms, 36 k-points): 19 s on 4 vCPUs (AMD EPYC).", "Our DFT code, HSE06 single point with band energies (24 atoms, 18 k-points, bands at 1 k-point): 94 s on 16 vCPUs (AMD EPYC).", "Our DFT code, r²SCAN single point with band energies (24 atoms, 64 k-points, bands at 4 k-points): 26 s on 4 vCPUs (AMD EPYC).", "Our DFT code, r²SCAN DFPT Γ-point phonons, permittivity and Born charges with their ground state (24 atoms, 36 k-points, further k-points of its own for the field's response): 2.2 min on 16 vCPUs (AMD EPYC).", "pydefect, finite-size charge corrections, 14 runs: 2 to 6 s each on 4 vCPUs (AMD EPYC), summing to 42 s.", "Its runs, timed or not, include those on the perfect crystal, and any on an element, but not those behind its hull of competing phases."]}}